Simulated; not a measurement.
{"formula": "Zn2MoO4(TeO3)", "space_group": "P2_1", "property": "relaxed structure and ground state", "method": {"name": "optB88-vdW", "program": "VASP 6.6.1", "in_general": "The crystal is relaxed with density functional theory in VASP, a plane-wave PAW code, using optB88-vdW, a nonlocal van der Waals functional, with spin. DFT starts from a learned potential's guess (PET-MAD or PET-OMat) where that lies near the starting structure, and from the starting structure too where the guess goes far. A few collinear magnetic orders are tried wherever a moment survives, and the relaxation keeps the starting symmetry unless such an order lowers it. All this is at 0 K, for perfectly ordered crystals, without zero-point energy, spin–orbit coupling or a Hubbard U. VASP gives the energies, forces and stresses, and our own optimiser moves the atoms and the cell, with the stress corrected for the finite cutoff."}, "structure": {"cell": {"a": 5.193, "b": 8.471, "c": 7.294, "beta": 99.51}, "sites": [["Zn", "2a", 0.0207, 0, 0.2601], ["Zn", "2a", 0.4481, 0.1802, 0.9867], ["Mo", "2a", 0.4226, 0.6716, 0.4844], ["Te", "2a", 0.0133, 0.8924, 0.8519], ["O", "2a", 0.1878, 0.3496, 0.9553], ["O", "2a", 0.2082, 0.6998, 0.863], ["O", "2a", 0.2246, 0.5182, 0.5515], ["O", "2a", 0.242, 0.8495, 0.4502], ["O", "2a", 0.2529, 0.9915, 0.0475], ["O", "2a", 0.2847, 0.1967, 0.3457], ["O", "2a", 0.4983, 0.1115, 0.734]], "relaxed_in": "optB88-vdW", "starting_structure": "a measured one from the Crystallography Open Database", "before_relaxation": {"space_group": "P2_1", "cell": {"a": 5.178, "b": 8.409, "c": 7.241, "beta": 99.35}, "sites": [["Zn", "2a", 0.022, 0, 0.2605], ["Zn", "2a", 0.4488, 0.1796, 0.9894], ["Mo", "2a", 0.4222, 0.6718, 0.4842], ["Te", "2a", 0.0161, 0.8909, 0.855], ["O", "2a", 0.1885, 0.3497, 0.9567], ["O", "2a", 0.2038, 0.6986, 0.8655], ["O", "2a", 0.2233, 0.5185, 0.551], ["O", "2a", 0.2439, 0.848, 0.4499], ["O", "2a", 0.2551, 0.9883, 0.0461], ["O", "2a", 0.2916, 0.1963, 0.3427], ["O", "2a", 0.4939, 0.1125, 0.7319]]}}, "values": {"volume_Å3_per_atom": 14.38, "density_g_per_cm3": 4.89, "formation_energy_eV_per_atom": -1.724, "band_gap_eV": 3.32, "least_direct_gap_eV": 3.38, "magnetic_order": "none"}, "measured": ["Measured at 293 K: a = 5.178 Å, b = 8.409 Å, c = 7.241 Å and β = 99.35° (Nguyen et al., Inorganic Chemistry, 2011; COD 4325287). The relaxed volume is 1.7% larger. In the measured cell, the relaxed fractional coordinates put every atom within 0.05 Å of its measured place."], "notes_on_the_results": {"notes": ["Relaxed Zn₂MoO₄(TeO₃): space group P2_1, 22 atoms in the primitive cell, 14.38 Å³ per atom, 4.89 g/cm³", "Neighbours: Zn1 has 6 O at 2.03 to 2.18 Å [ZnO₆ octahedron, angles 74 to 106°]. Zn2 has 4 O at 1.94 to 1.99 Å [ZnO₄ tetrahedron, angles 97 to 124°]. Mo has 4 O (1 at 1.77, 2 at 1.78 and 1 at 1.81 Å) [MoO₄ tetrahedron]. Te has 3 O (1 at 1.91 and 2 at 1.92 Å) [TeO₃ trigonal pyramid]. O1 and O5 have 1 Te at 1.92 Å and 2 Zn at 1.96 to 2.17 Å. O2 has 1 Te at 1.91 Å and 2 Zn at 1.94 and 2.18 Å. O3, O4, O6 and O7 have 1 Mo at 1.77 to 1.81 Å and 1 Zn at 1.99 to 2.18 Å (Mo–O–Zn 122 to 147°). The shortest Zn–Mo distance is 3.49 Å and Zn–Zn 3.56 Å.", "Formation energy: −1.724 eV per atom, from hcp Zn (space group P6_3/mmc), bcc Mo (space group Im-3m), trigonal Te (space group P3_121) and O₂ molecules.", "Magnetism: no moments survive from a start with parallel spins.", "Band gap (optB88-vdW): 3.32 eV, indirect, from a point near k = (0, 0.33, 0) to Γ. At their nearest, the two edges' k-points lie 0.25 Å⁻¹ apart. The least direct gap is 3.38 eV, at a point near k = (0.01, 0.2, 0). Here k is in the reciprocal axes of the conventional cell."]}, "run_times": {"this_calculation": ["The learned potential PET-MAD, first guess at the structure, which DFT may not use (22 atoms): 12 s on 4 vCPUs (AMD EPYC).", "VASP, optB88-vdW single point, 2 runs (22 atoms): 94 s (20 k-points, spin-polarised, light settings) and 3.1 min (72 k-points) on 32 vCPUs (AMD EPYC).", "The learned potential PET-OMat, finite-difference Hessian to precondition DFT's relaxation (22 atoms): 9 s on 4 vCPUs (AMD EPYC).", "VASP, optB88-vdW relaxation (22 atoms, 20 k-points, 4 steps): 3.5 min on 32 vCPUs (Intel Xeon).", "VASP, optB88-vdW single point with band energies (22 atoms, 36 k-points, bands at 143 k-points): 5.7 min on 32 vCPUs (Intel Xeon).", "Together these used 7.4 vCPU-hours."]}}